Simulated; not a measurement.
{"formula": "Cd3ZnSe4", "space_group": "P-43m", "property": "point defect", "of": {"defect": "Se on Zn's site"}, "method": {"name": "r²SCAN+rVV10 supercell at one k-point, searched from several starting structures in PBEsol, corrected for its size, and set against HSE06's band edges", "program": "VASP 6.6.1, with our DFT code for the band edges and the permittivity, and pydefect 0.10.1 for the correction", "known_error": "This sort of defect wasn't checked systematically, but donors' levels deeper than 0.1 eV were 0.4 eV from measured ones on average, and anion vacancies' 0.6 eV; formation energies were 0.5 eV off for Schottky and Frenkel pairs, nearly all in halides, and a like calculation of neutral oxygen vacancies was 0.8 eV off."}, "notes": ["Charges from +4 to −2 were calculated, in a supercell of 48 atoms whose images lie 10.4 Å apart. There, at one mean-value k-point, away from Γ, VASP relaxed 25 defect structures with PBEsol, and then, with r²SCAN+rVV10, the best at each charge that the defect held. A relaxation stops, often at its first step in the second functional, once it is predicted to gain under 4 meV more in the first or 8 meV in the second, and that gain is counted. One that runs out of steps may have up to 50 meV left. The size correction (after Kumagai and Oba) uses a static permittivity of 9.8.", "The remaining notes are on the crystal's structure and ground state.", "The gap in r²SCAN+rVV10 is typically 20 to 30% too narrow, by our tests."], "caution": "Some of these results are doubtful; see the notes after them.", "values": {"host_band_gap_eV": 1.7, "stable_charges": [2, 1, 0, -2], "further_charges_may_be_stable": true, "transition_levels": [{"charges": "+2/+1", "above_valence_band_eV": 0.19, "below_conduction_band_eV": 1.51}, {"charges": "+1/0", "above_valence_band_eV": 0.48, "below_conduction_band_eV": 1.22}, {"charges": "0/-2", "above_valence_band_eV": 1.55, "below_conduction_band_eV": 0.15}], "formation_energy_with_fermi_level_at_valence_band_top_eV": {"+2": 0.89, "+1": 1.08, "0": 1.55, "-1": 3.13, "-2": 4.66}, "formation_energy_with_fermi_level_in_mid_gap_eV": 1.55, "growth_for_these_energies": {"favours_the_defect": "most", "chemical_potentials_from_elements_at_0_K_eV": {"Se": 0.0, "Zn": -1.66}, "in_equilibrium_with": ["the phases into which the crystal would decompose, in its place", "elemental Se", "solid CdSe from the Materials Project"]}, "opposite_growth": {"chemical_potentials_from_elements_at_0_K_eV": {"Se": -1.45, "Zn": -0.2}, "in_equilibrium_with": ["the phases into which the crystal would decompose, in its place", "elemental Cd", "solid ZnSe from the Materials Project"], "adds_to_formation_energy_eV": 2.91}, "unpaired_electrons": {"+2": 0, "+1": 1, "0": 0, "-2": 0}, "capture_of_a_carrier": {"charge_before": 1, "captures": "electron", "zero_phonon_line_eV": 1.22, "relaxation_energy_eV": 0.55, "mean_phonon_energy_meV": 19, "huang_rhys_factor": null, "classical_barrier_to_nonradiative_capture_eV": 0.21, "emission_peak_if_radiative_eV": 0.67, "emission_width_at_300_K_eV": 0.4}}, "structure": {"cell": {"a": 5.984}, "sites": [["Cd", "3c", 0, 0.5, 0.5], ["Zn", "1a", 0, 0, 0], ["Se", "4e", 0.2376, 0.2376, 0.2376]], "relaxed_in": "r²SCAN+rVV10", "starting_structure": "a calculated one from the Materials Project"}, "ground_state": {"method": "r²SCAN+rVV10", "program": "our DFT code", "energy_above_hull_meV_per_atom": 9, "magnetic_order": "none"}, "notes_on_the_results": {"notes": ["Aligned by the mean electrostatic potential, HSE06's valence-band top lies 0.28 eV below r²SCAN+rVV10's, and its conduction-band bottom 0.25 eV above r²SCAN+rVV10's, whose gap is 1.16 eV with the supercell's settings. Unless it is said below, a deep level stays put while those edges move, so its depth changes by that edge's shift.", "The level (0/−2) takes more than one electron at once, but there the charge −1 lies 0.03 eV higher, so near that a negative U isn't shown.", "At a charge of +2, it has 4 Se at 2.58 Å, where Zn had 4 Se at 2.46 Å. At a charge of +1, with one unpaired electron and 76% of the atoms' spin on two Se, it has 4 Se at 2.54 to 3.04 Å, where Zn had 4 Se at 2.46 Å, and lies 0.5 Å off the site. At a charge of 0, it has 3 Se at 2.56 to 2.60 Å, where Zn had 4 Se at 2.46 Å (of which 1 Se is now 3.37 Å away), and lies 0.9 Å off the site. At a charge of −2, it has 2 Se at 2.52 to 2.95 Å and 2 Cd at 2.74 to 2.78 Å, where Zn had 4 Se at 2.46 Å (of which 2 Se are now 3.53 to 3.56 Å away), and lies 1.7 Å off the site, and one Se atom has moved 1.5 Å away from the defect's site.", "These energies put the crystal 9 meV per atom above its competing phases of other formulas, which is within the functional's error, so it is taken as level with them, which narrows the chemical potentials' range or fixes them.", "At a charge of +1 the defect can capture an electron from the conduction-band bottom, which frees 1.22 eV. The atoms then move, by 12.4 amu^½ Å in mass-weighted distance, and give 0.55 eV to phonons, so the emission peaks at 0.67 eV. Of that relaxation, 0.09 eV is the correction for the cell's size, mostly for the ions' polarisation beyond it. The motion and its forces are only those within the cell. By the forces that set off that motion, the phonons' mean energy is 19 meV, and so the Huang–Rhys factor is 29. That makes the band 0.24 eV wide at half its height in the cold, and 0.40 eV at 300 K. The two states' parabolas cross 0.21 eV up, which is the classical barrier to capture without light. Any error in HSE06's gap passes into these energies. Stiff modes rule the phonons' mean energy, and far softer ones the atoms' motion, so that Huang–Rhys factor can't be trusted. In our tests in GaN, this method's emission peaks were 0.15 to 0.9 eV too low.", "That near the valence-band top, and at so high a charge, (+2/+1) may not lie in the gap at all, given the error of the correction for the cell's size. That near the conduction-band bottom, and at so high a charge, (0/−2) may not lie in the gap at all, given the error of the correction for the cell's size.", "The level (+2/+1) lies inside r²SCAN's own valence band, and would leave the gap if it moved with that edge to HSE06's. The level (0/−2) lies inside r²SCAN's own conduction band, and would leave the gap if it moved with that edge to HSE06's. Only the nearest neighbours are listed, so longer bonds may be left out."]}, "run_times": {"this_property": ["Our DFT code, r²SCAN single point, 2 runs (8 atoms): 8 s (54 k-points) and 8 s (256 k-points) on 4 vCPUs (AMD EPYC).", "Our DFT code, r²SCAN single point with band energies, 3 runs (8 atoms): from 5 s (5×5×5 k-mesh, bands at 4 k-points) to 9 s (54 k-points, bands at 19 k-points) on 4 vCPUs (AMD EPYC), summing to 21 s.", "Our DFT code, HSE06 single point (8 atoms, 5×5×5 k-mesh): 32 s on 16 vCPUs (AMD EPYC).", "Our DFT code, r²SCAN DFPT Γ-point phonons, permittivity and Born charges with their ground state (8 atoms, 108 k-points, 500-point k-mesh for the density and further k-points of its own for the field's response): 44 s on 16 vCPUs (AMD EPYC).", "pydefect, finite-size charge corrections, 24 runs: 2 to 3 s each on 4 vCPUs (AMD EPYC), summing to 56 s.", "Its runs, timed or not, include those on the perfect crystal, and any on an element, but not those behind its hull of competing phases."]}}